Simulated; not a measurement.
{"formula": "YMnO3", "space_group": "P6_3cm", "property": "relaxed structure and ground state", "method": {"name": "PBE", "program": "dft", "in_general": "The crystal is relaxed with density functional theory in a plane-wave PAW code, using PBE, a GGA functional, with spin. DFT starts from a learned potential's guess (PET-MAD or PET-OMat) where that lies near the starting structure, and from the starting structure too where the guess goes far. A few collinear magnetic orders are tried wherever a moment survives, and the relaxation keeps the starting symmetry unless such an order lowers it. All this is at 0 K, for perfectly ordered crystals, without zero-point energy, spin–orbit coupling, a Hubbard U or long-range dispersion forces."}, "structure": {"cell": {"a": 6.146, "c": 11.507}, "sites": [["Y", "2a", 0, 0, 0], ["Y", "4b", "1/3", "2/3", 0.0461], ["Mn", "6c", 0.3341, 0, 0.2766], ["O", "2a", 0, 0, 0.2992], ["O", "4b", "1/3", "2/3", 0.2578], ["O", "6c", 0.3064, 0, 0.1137], ["O", "6c", 0.3598, 0, 0.4392]], "relaxed_in": "PBE", "starting_structure": "a measured one from the Crystallography Open Database", "before_relaxation": {"space_group": "P6_3cm", "cell": {"a": 6.139, "c": 11.407}, "sites": [["Y", "2a", 0, 0, 0], ["Y", "4b", "1/3", "2/3", 0.0408], ["Mn", "6c", 0.3352, 0, 0.2743], ["O", "2a", 0, 0, 0.2961], ["O", "4b", "1/3", "2/3", 0.2557], ["O", "6c", 0.3083, 0, 0.1116], ["O", "6c", 0.3587, 0, 0.4371]]}}, "values": {"volume_Å3_per_atom": 12.55, "density_g_per_cm3": 5.08, "formation_energy_eV_per_atom": -2.664, "band_gap_eV": 0.61, "least_direct_gap_eV": 0.62, "magnetic_order": "antiferromagnetic", "net_spin_moment_μB_per_formula_unit": 0.0, "largest_atomic_spin_moment_μB": 3.06}, "measured": ["Measured at 293 K: a = 6.139 Å and c = 11.407 Å (Acta Crystallographica C, 2001; COD 2011820). The relaxed volume is 1.1% larger. In the measured cell, the relaxed fractional coordinates put every atom within 0.04 Å of its measured place."], "notes_on_the_results": {"notes": ["Relaxed YMnO₃: space group P6_3cm, 30 atoms in the primitive cell, 12.55 Å³ per atom, 5.08 g/cm³", "Neighbours: Y1 and Y2 have 7 O at 2.27 to 2.44 Å. Mn has 5 O (2 at 1.88, 2 at 2.06 and 1 at 2.07 Å) [MnO₅ trigonal bipyramid]. O1 and O2 have 3 Mn at 2.06 to 2.07 Å and 1 Y at 2.31 to 2.44 Å. O3 and O4 have 1 Mn at 1.88 Å and 3 Y at 2.27 to 2.32 Å. The shortest Y–Mn distance is 3.29 Å, Mn–Mn 3.54 Å and Y–Y 3.55 Å.", "Formation energy: −2.664 eV per atom, from hcp Y (space group P6_3/mmc), α-Mn (space group I-43m, taken as ferrimagnetic, unlike the real metal) and O₂ molecules.", "Magnetism: undecided, since the lowest states are too close to rank with confidence. One has a net moment of 1.3 μB per formula unit, and the results here are for another, which is antiferromagnetic, with no net moment. Spins are opposed in 2/3 of the Mn–Mn pairs at 3.55 Å. The moments within atomic spheres, whose radii are about 0.4 of each atom's shortest bond and so grow with it, are Mn ±3.06 and ±2.96; O4 ±0.03 μB.", "This is the lowest state found from 13 collinear starts. On the structure relaxed from parallel spins, rougher runs with fewer k-points give the states these energies in meV per Mn, by the share of Mn–Mn pairs that are opposed: this order (2/3 at 3.57 Å and 5/9 at 6.09 Å), −56; 2/3 at 3.57 Å and 4/9 at 6.09 Å, −56; 2/3 at 3.57 Å and 2/3 at 6.09 Å, −52; 4/9 at 3.57 Å and 2/9 at 6.09 Å, −33; parallel, 0. With each relaxed and with the full k-points, this state lies 61 meV per Mn below parallel spins. The list leaves out further states, from −33 up. In the list, the state at 0 is a metal.", "Band gap (PBE): 0.61 eV, indirect, from a point near k = (0.33, 0, 0.5) to Γ. The least direct gap is 0.62 eV, at Γ. Here k is in the reciprocal axes of the conventional cell."]}, "run_times": {"this_calculation": ["PBE single point, 5 runs (30 atoms, spin-polarised): from 25 s (32 k-points) to 40 s (108 k-points, light settings) on 4 vCPUs (AMD EPYC), summing to 2.7 min.", "PBE single point, 16 runs (spin-polarised): from 15 s (30 atoms, 75 k-points, light settings) to 2.1 min (30 atoms, 144 k-points) on 16 vCPUs, summing to 13 min.", "PBE relaxation, 4 runs (spin-polarised): from 36 s (30 atoms, 144 k-points, 6 steps) to 52 s (30 atoms, 75 k-points, 5 steps) on 16 vCPUs, summing to 2.8 min.", "PBE single point with band energies, 2 runs (30 atoms, 144 k-points, spin-polarised): 1.8 min (bands at 37 k-points) and 2.9 min (bands at 210 k-points) on 16 vCPUs.", "Together these used 5.6 vCPU-hours."]}}